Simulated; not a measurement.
{"formula": "LuMnF5", "space_group": "C2/c", "property": "orbital make-up of the electronic states", "method": {"name": "r²SCAN+U (U = 1.7 eV on Mn), with Löwdin's projections of the states", "program": "our DFT code", "known_error": "In our tests on eleven compounds of Cr to Ni, VASP's U, which acts on other orbitals than our DFT code's, gave the d states 1 to 9 points more of the valence edge, in one made the lowest empty state another band's, and moved the d states' centre up by up to 0.4 eV and the anion's p down by up to 0.6 in the five where those were compared, while another choice of orbitals often changes a share by 10 to 60% of itself."}, "notes": ["Our DFT code projects the states on free atoms' orbitals, made orthogonal by Löwdin's method, and our own script averages over energy, so counts and shares are approximate.", "A shell's centre is the mean energy of the middle 80% of its filled states, over all its element's atoms, and its marks are the means around their 10% and 90% points. Its count includes its share of the bonds, so a formally empty shell has one too.", "What a shell has below the lowest energy that is counted, as in the 2s bands of N, O and F, is left out, so its count can be short.", "Energies are from the valence-band top, and states are counted down to −12 eV. A shell may have gaps between its marks, so its centre is a mean and needn't be a level. Weight in a distant band can pull a mark far out, and the centre too.", "The U lowers the filled states of the shell that it acts on and raises the empty ones, so these figures depend on its size.", "The shares of the highest filled and the lowest empty state are means over any states that are degenerate with them. Those within 0.3 eV can differ, since a flatter band nearby can outweigh that state.", "The d shell of Lu is wide enough to take in part of the neighbours' states, so its weight in the filled states can be too high.", "r²SCAN puts Lu's filled 4f levels too high, so their centre is too shallow.", "These states are calculated without spin–orbit coupling, which would split Lu 4f.", "The remaining notes are on the crystal's structure and ground state.", "In our tests on five chlorides and bromides, the gap in r²SCAN with a U was up to 1.5 eV too narrow. We have tested no fluoride, whose gap may be several eV too narrow.", "r²SCAN+U can choose the wrong magnetic order, or give one to a crystal that really has none."], "caution": "Some of these results are doubtful; see the notes after them.", "values": {"filled_shells": {"Lu 5d": {"electrons_per_atom": 1.0, "centre_eV": -4.79, "lower_mark_eV": -5.9, "upper_mark_eV": -3.3}, "Lu 4f": {"electrons_per_atom": 14.0, "centre_eV": -2.37, "lower_mark_eV": -3.1, "upper_mark_eV": -2.1}, "Mn 3d": {"electrons_per_atom": 5.1, "centre_eV": -1.74, "lower_mark_eV": -4.8, "upper_mark_eV": -0.3}, "F 2p": {"electrons_per_atom": 5.6, "centre_eV": -4.16, "lower_mark_eV": -5.6, "upper_mark_eV": -2.7}}, "shares_within_0.3_eV_of_the_valence_band_top_percent": {"Mn 3d": 68, "F 2p": 26, "Lu 4f": 1, "Lu 5d": 1, "the rest": 4}, "shares_within_0.3_eV_of_the_conduction_band_bottom_percent": {"Lu 5d": 3, "F 2p": 2, "Mn 3d": 2, "the rest": 93}, "shares_of_the_highest_filled_state_percent": {"Mn 3d": 67, "F 2p": 26, "Lu 5d": 1, "Lu 4f": 1, "the rest": 4}, "shares_of_the_lowest_empty_state_percent": {"Lu 5d": 3, "Mn 3d": 2, "F 2p": 1, "the rest": 95}}, "structure": {"cell": {"a": 9.113, "b": 6.632, "c": 8.062, "beta": 116.55}, "sites": [["Lu", "4a", 0, 0, 0], ["Mn", "4e", 0, 0.4755, 0.25], ["F", "4e", 0, 0.1203, 0.25], ["F", "8f", 0.0289, 0.3073, 0.9502], ["F", "8f", 0.2546, 0.0522, 0.6432]], "relaxed_in": "r²SCAN+U (U = 1.7 eV on Mn)", "starting_structure": "a calculated one from the Open Quantum Materials Database"}, "ground_state": {"method": "r²SCAN+U", "program": "our DFT code", "energy_above_hull_meV_per_atom": 108, "magnetic_order": "antiferromagnetic"}, "notes_on_the_results": {"notes": ["The rest of the states lies in shells that aren't named, such as most elements' outer s, or in no orbital, as between the atoms. At the conduction-band bottom it is so large that the named shells are a poor description. Most metals' empty p shells aren't projected on, so their neighbours' counts and shares take in part of that weight."]}, "run_times": {"this_property": ["Our DFT code, r²SCAN+U single point with density of states (14 atoms, 5×5×5 k-mesh, 12×12×12 k-mesh for the density of states, spin-polarised): 5.2 min on 16 vCPUs (Intel Xeon)."]}}